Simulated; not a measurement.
{"formula": "Fe6Ni5Ga", "space_group": "Immm", "property": "magnetocrystalline anisotropy and orbital moments", "method": {"name": "r²SCAN with spin–orbit coupling, in the projected form, by second variation, summed by tetrahedra, without the spins' canting", "program": "dft", "known_error": "On 20 ferromagnetic metals in our tests, given their measured structures and orders, it had the measured easy direction for 16 and the anisotropy constant within a factor of two for 10, but another order can reverse its sign. r²SCAN has no unique form for spins that can tilt. On 60 random magnets with small cells, in the DFT code but with smearing, older PAW data and coarser k-meshes, the spin–orbit part in its multicollinear form, which we trust less, differed from the projected form's by a median of 21%, and had the other sign for 6."}, "notes": ["The anisotropy field is 2K/M, the magnetic hardness is √(K/μ₀M²), and the bound on the energy product is for a coercivity as large as that field.", "The anisotropy is for 0 K, and includes the dipolar energy. We haven't tested the orbital moments against measurements.", "An element's sites are numbered as they come in the structure.", "The remaining notes are on the crystal's structure and ground state.", "r²SCAN puts the magnetic metals Cr, Fe and Co too low in energy beside many of their compounds, so one that has been made can seem unstable, most of all where that element is among its competing phases.", "r²SCAN can give a metal moments that are too large, or that the real one lacks, and can choose the wrong order."], "values": {"anisotropy_constant_MJ_per_m3": 0.41, "anisotropy_energy_meV_per_magnetic_atom": 0.032, "easy_axis": "b", "hard_axis": "c", "direction_is_clear_of_the_k_point_error": true, "anisotropy_field_T": 0.61, "magnetic_hardness_parameter": 0.42, "bound_on_the_energy_product_kJ_per_m3": 529, "spin_magnetisation_T": 1.7, "orbital_moments_μB": {"spins along b": {"Fe1": 0.055, "Fe2": 0.052, "Ni1": 0.044, "Ni2": 0.044, "Ni3": 0.042}, "spins along a": {"Fe1": 0.053, "Fe2": 0.049, "Ni1": 0.05, "Ni2": 0.045, "Ni3": 0.044}}}, "structure": {"cell": {"a": 3.569, "b": 7.293, "c": 10.541}, "sites": [["Fe", "4g", 0, 0.2373, 0], ["Fe", "8l", 0, 0.2565, 0.3313], ["Ni", "2b", 0, 0.5, 0.5], ["Ni", "4i", 0, 0, 0.1707], ["Ni", "4j", 0.5, 0, 0.336], ["Ga", "2c", 0.5, 0.5, 0]], "relaxed_in": "r²SCAN", "starting_structure": "a calculated one from the Alexandria database"}, "ground_state": {"method": "r²SCAN", "program": "dft", "energy_above_hull_meV_per_atom": 26, "magnetic_order": "ferromagnetic"}, "notes_on_the_results": {"notes": ["Spin–orbit coupling is added to the collinear state by second variation. In r²SCAN the spin moments within atomic spheres are Fe1 2.90, Fe2 2.90, Ni1 0.86, Ni2 0.81, Ni3 0.65, Ga −0.10 μB. The magnetic atoms are taken to be those of Fe1, Fe2, Ni1, Ni2 and Ni3.", "The easiest direction is b. Spins along a cost 0.0320 meV per magnetic atom more, and along c, the hardest, 0.0484. The barrier between the first two is K = 0.41 MJ/m³, to within about 0.01 from the k-points and how they are summed.", "In meV per magnetic atom, the energy along a less that along b is made of +0.055 from spin–orbit coupling in second variation with smearing, +0.000 from removing the smearing and −0.024 from the dipolar fields between the atoms (without a sample's shape). Half the change in each element's spin–orbit energy is Fe +0.091, Ni −0.038, Ga +0.001. That splits what two elements cause together equally between them, and would add up to the first part if second order were exact.", "Orbital moments are means over a site's atoms, projected on orthogonalised (Löwdin) atomic orbitals, in second variation, and positive where parallel to the atom's spin.", "The dipolar part is summed over the spin density of the run without spin–orbit coupling. It leaves out each atom's field on itself, taking an atom to be all the points that lie nearest to it. With touching spheres as the atoms, it would be −0.023 meV per magnetic atom, in place of −0.024.", "In its projected form, r²SCAN sees the spin density only along the direction that is being tested, so a tilt of the spins away from that direction has no exchange field. Symmetry lets the spins cant when they lie along some of these directions. The projected form leaves out the energy of that canting, which can exceed the whole anisotropy, and reverse its sign.", "The finest k-mesh has 3,000 points. The directions' energies are summed on it by tetrahedra, which have no smearing but converge more slowly with the k-mesh. The density, the spin and orbital moments and the elements' shares have a Gaussian smearing of 0.1 eV. The PAW data and the cutoff, of 561 eV, are the defaults of the DFT code."]}, "run_times": {"this_property": ["r²SCAN single point (12 atoms, 375 k-points, spin-polarised): 53 s on 8 vCPUs (Intel Xeon).", "NumPy and SciPy, dipolar sum over the spin density: 8 s on 8 vCPUs (Intel Xeon).", "r²SCAN single point with force-theorem magnetic anisotropy, continued from the converged state (12 atoms, 375 k-points, 3,000-point k-mesh for the non-self-consistent bands, spin-polarised): 10 min on 8 vCPUs (Intel Xeon).", "Together these used 88 vCPU-minutes."]}}